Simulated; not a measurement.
{"formula": "Ca2HfS4", "space_group": "Pbam", "property": "effective masses", "method": {"name": "r²SCAN without spin–orbit coupling or phonons, as the bare bands' conductivity masses, averaged over each edge's carriers at 300 K", "program": "The DFT code and BoltzTraP2 26.3.1", "known_error": "In our tests against HSE06 with spin–orbit coupling, r²SCAN's mean masses were 8% off for the electrons of 12 semiconductors and 13% off for the holes of nine, which were mostly too light."}, "notes": ["A carrier's mass is the harmonic mean over directions.", "The distance to the next band is the least at one k-point, among the states within 0.1 eV of the edge.", "The remaining notes are on the crystal's structure and ground state.", "The gap in r²SCAN is typically 20 to 30% too narrow, by our tests."], "caution": "The crystal's structure or ground state is in some doubt; see the notes after the results.", "values": {"electron_mass_mₑ": 0.63, "electron_masses_by_direction_mₑ": {"along c": 0.27, "along a": 1.3, "along b": 3.5}, "electron_density_of_states_mass_mₑ": 0.98, "effective_density_of_conduction_states_at_300_K_per_cm3": 2.5e+19, "conduction_bottom_at": "Γ", "distance_to_the_next_conduction_band_eV": 0.0, "hole_mass_mₑ": 0.99, "hole_masses_by_direction_mₑ": {"along b": 0.78, "along c": 0.85, "along a": 1.8}, "hole_density_of_states_mass_mₑ": 1.0, "effective_density_of_valence_states_at_300_K_per_cm3": 2.5e+19, "valence_top_at": "Γ", "distance_to_the_next_valence_band_eV": 0.21}, "structure": {"cell": {"a": 6.993, "b": 11.729, "c": 3.864}, "sites": [["Ca", "4g", 0.0939, 0.3171, 0], ["Hf", "2b", 0, 0, 0.5], ["S", "4g", 0.2357, 0.0458, 0], ["S", "4h", 0.1208, 0.7979, 0.5]], "relaxed_in": "r²SCAN", "starting_structure": "a calculated one from the Alexandria database"}, "ground_state": {"method": "r²SCAN", "program": "dft", "energy_above_hull_meV_per_atom": 24, "magnetic_order": "none"}, "notes_on_the_results": {"notes": ["The remaining notes are on the crystal's structure and ground state.", "Another structure of this formula, one built by analogy with a form of Sc₂HfS₄, in space group Cmmm, lies 20 meV per atom below the crystal."]}, "run_times": {"this_property": ["r²SCAN single point with band energies (14 atoms, 30 k-points, bands at 40 k-points): 19 s on 4 vCPUs (AMD EPYC).", "r²SCAN single point with band energies, 5 runs (14 atoms, 30 k-points): from 13 s (bands at 249 k-points) to 23 s (bands at 320 k-points) on 16 vCPUs (AMD EPYC), summing to 85 s.", "BoltzTraP2, band interpolation and Boltzmann transport (14 atoms, 6 bands, 614 irreducible k-points): 18 s on 4 vCPUs (AMD EPYC).", "Together these used 25 vCPU-minutes."]}}